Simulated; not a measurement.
{"material": "amorphous SiO₂/largely crystalline HfO₂ with an oxide layer of 75% B and 25% Sm", "family": "dipole layers between amorphous silica and largely crystalline hafnia", "design": {"dopant": "Sm", "codopant": "B", "share": 75}, "added_cations_1e14_per_cm2": {"B": 5.44, "Sm": 1.81}, "method": "Learned potentials made this structure. NEP89 quenched the two films, and PET-MAD relaxed them, and then, with every mass set to 25 u, melted the middle of the stack at 5000 K, held it at 3200 K for 4.5 ps, cooled it to 1400 K in 9 ps and then to 100 K, and relaxed it. r²SCAN in our DFT code at 500 eV (PAW, Γ point, dipole correction) then relaxed it for up to 12 steps, towards 0.12 eV/Å. Atoms tagged 0 stayed where the potentials put them, and those tagged 2 moved as one body. The undoped stacks' and crystalline oxides' values were calculated beforehand in our DFT code, with the same PAW files. A threshold shift is the vacuum step of a blank, which is the same stack with a layer of HfO₂, less this stack's. The learned potential is poor for open 4f shells, so it melted Y in place of Sm, and only the DFT relaxation tells the two apart. There Sm is trivalent, with its 4f electrons held in the core, so their levels are left out of the gap.", "check_against_measurements": "This method missed its check: for six elements, differences between mean shifts were 0.32 V off, where 0.25 was allowed and predicting no change gives 0.44. That supports a large change's direction, and not its size. The other quantities are unchecked. No measured shift was compared for B. No measured shift was compared for Sm.", "limits": "There is no silicon channel, gate metal or fixed charge, and the layer was put at the interface by hand. The potentials have no explicit long-range electrostatics. PET-MAD's energies favour large dipoles more than r²SCAN's do, so it probably exaggerates differences between layers. The slab's free faces can set its gap. The melt's height is fixed by an assumed volume for each oxide, which the added thickness mostly repeats.", "note": "This is one small glass. Its step scatters from glass to glass by 0.6 to 1.2 V, depending on the layer, so only the mean of many is a prediction. A state's shares are as our DFT code divides it among the atoms, and another division would give other shares.", "caution": "Some of these results are doubtful; see the notes after them.", "zero_of_the_shifts": "The blank only adds HfO₂ to HfO₂, which should shift nothing, yet its vacuum step lies 0.26 ± 0.05 V from that of the stack with no layer, for an unknown cause. So the zero of these shifts is unsure by about that much, and those from the blank were mostly more negative than the measured ones. This layer's mean shift is negative from the blank and positive from the stack with no layer, so the calculation doesn't show which way it moves a threshold.", "threshold_shift_of_all_cells_V": {"mean": -0.208, "standard_error": 0.078, "cells": 127, "mean_from_the_stack_with_no_layer": 0.052}, "r2SCAN": {"vacuum_step_hafnia_less_silica_eV": -1.569, "slab_gap_eV": 4.354, "highest_filled_state_shares": {"Si": 0.04, "O": 0.95, "Hf": 0.0, "B": 0.0, "Sm": 0.01}, "lowest_empty_state_shares": {"Si": 0.0, "O": 0.38, "Hf": 0.62, "B": 0.0, "Sm": 0.0}, "threshold_shift_V": -0.297, "largest_force_left_eV_per_angstrom": 1.128, "dopants": {"B": {"effective_coordination_number": 2.98, "oxygen_bond_angstrom": 1.365, "share_of_its_oxygens_on_Si": 0.5, "share_of_its_oxygens_on_Hf": 0.38}, "Sm": {"effective_coordination_number": 5.38, "oxygen_bond_angstrom": 2.342, "share_of_its_oxygens_on_Si": 0.55, "share_of_its_oxygens_on_Hf": 0.73}}, "Si_O_Si_bridges": 39, "oxygens_on_one_Si": 18, "O_O_bonds": 0}, "structure_from_the_learned_potentials": {"cell_angstrom": [10.5, 10.5, 29.0], "elements": "Si O O O O Si O Si O O O O O O O O Si O O O O Si Si O Si Si Si Si O O O O O O O O O Si O O O Si Si O O O Si O Si Si Si Si O O Si O O O O O O O Si Si O O Si Si O Si O O O O O O O Hf O O O O O O Hf Hf Hf Hf Hf Hf Hf O O Hf Hf Hf Hf Hf Hf Hf Hf Hf Hf O O O O O Hf O O O Hf O O Hf O O O O O O O O O O O O O Hf O O Hf O O O O O Hf O O O O O B O O O O B B O O O O O B O O Sm B B Sm O", "tags": "00000110011001011111111110001000100000011011111001110100100101001111111022111212111212111222212111111221221221112122111222122212221122221112211211111111111111111111", "positions_angstrom": [[9.438, 1.567, 7.564], [3.667, 6.087, 7.723], [10.252, 8.343, 5.944], [7.912, 2.169, 7.717], [0.241, 3.894, 8.845], [1.842, 5.632, 12.072], [4.746, 10.299, 13.747], [0.986, 3.529, 7.472], [6.335, 0.138, 7.478], [8.155, 5.32, 13.525], [6.362, 1.125, 11.684], [3.45, 8.221, 9.247], [4.907, 9.695, 5.587], [2.775, 0.394, 12.095], [9.073, 8.654, 8.443], [2.308, 0.414, 14.684], [3.532, 3.794, 13.545], [8.46, 2.248, 10.45], [1.243, 5.513, 10.565], [3.304, 7.272, 15.138], [5.389, 6.501, 16.116], [6.212, 7.47, 10.805], [9.478, 1.015, 10.398], [2.231, 4.136, 12.657], [10.32, 5.055, 9.92], [6.342, 1.71, 7.834], [2.511, 9.424, 8.657], [1.383, 8.343, 6.147], [8.412, 10.266, 10.824], [2.467, 2.821, 7.594], [5.47, 8.047, 7.527], [5.261, 2.635, 7.018], [6.92, 3.739, 11.648], [9.355, 0.16, 6.783], [1.267, 4.969, 6.798], [10.402, 2.577, 6.708], [9.43, 6.233, 9.184], [3.481, 10.419, 5.998], [10.253, 1.352, 8.958], [1.763, 9.98, 9.98], [5.522, 6.602, 9.627], [2.72, 5.62, 6.477], [8.349, 4.184, 12.389], [9.409, 4.679, 11.243], [6.03, 2.168, 9.391], [5.978, 9.092, 10.668], [3.426, 0.706, 13.539], [7.583, 8.795, 6.198], [6.082, 9.27, 6.663], [6.873, 2.371, 10.764], [6.92, 10.119, 11.538], [9.178, 7.713, 9.767], [2.229, 6.995, 5.713], [0.784, 9.422, 12.83], [9.071, 9.065, 6.854], [2.196, 9.582, 5.428], [6.845, 9.408, 13.035], [1.453, 8.596, 7.753], [3.56, 4.339, 5.81], [7.838, 7.389, 10.773], [3.37, 10.364, 7.639], [10.213, 8.116, 10.887], [4.518, 7.212, 8.536], [3.714, 2.834, 6.497], [0.203, 0.938, 11.425], [9.459, 6.033, 16.25], [3.752, 3.655, 16.553], [0.25, 5.152, 16.706], [0.822, 6.352, 13.061], [1.374, 10.305, 11.542], [3.95, 2.243, 13.477], [3.457, 1.497, 5.567], [0.476, 10.035, 21.545], [3.981, 2.261, 21.753], [4.286, 8.519, 17.838], [2.284, 3.455, 19.91], [3.482, 4.768, 17.656], [7.479, 0.789, 23.134], [5.854, 3.458, 19.767], [7.475, 10.035, 21.547], [4.44, 0.918, 17.682], [2.735, 2.402, 16.956], [0.528, 5.236, 18.335], [5.727, 7.196, 23.565], [9.365, 8.111, 16.655], [3.979, 0.787, 23.133], [9.221, 1.698, 16.89], [7.42, 9.875, 19.376], [3.702, 5.129, 19.563], [2.227, 8.626, 22.03], [9.228, 3.379, 22.049], [9.226, 4.753, 23.519], [2.229, 1.939, 23.569], [0.564, 9.951, 18.983], [5.728, 8.626, 22.029], [0.36, 6.726, 19.704], [0.482, 3.303, 19.081], [0.563, 9.94, 14.759], [5.897, 7.319, 18.0], [6.122, 2.145, 18.261], [4.055, 9.865, 19.214], [7.477, 6.045, 23.144], [3.977, 6.046, 23.144], [5.856, 8.651, 19.824], [9.227, 7.195, 23.565], [5.726, 10.0, 23.497], [5.528, 6.022, 19.468], [2.225, 4.753, 23.518], [5.729, 3.378, 22.05], [0.013, 3.497, 16.842], [9.808, 1.239, 14.814], [10.391, 1.447, 18.64], [0.477, 6.045, 23.143], [7.283, 5.814, 17.662], [3.976, 4.786, 21.564], [0.478, 0.789, 23.133], [5.349, 3.274, 16.618], [10.124, 10.142, 16.878], [2.315, 6.375, 19.945], [0.476, 4.787, 21.563], [5.727, 4.754, 23.518], [7.478, 4.788, 21.564], [2.172, 9.074, 19.911], [0.478, 2.264, 21.754], [9.23, 9.998, 23.498], [2.226, 7.195, 23.563], [2.314, 0.355, 18.181], [3.978, 7.509, 21.748], [0.477, 7.509, 21.746], [9.228, 8.624, 22.03], [8.963, 6.276, 19.812], [7.799, 3.304, 17.802], [2.23, 3.378, 22.05], [9.229, 1.938, 23.571], [7.477, 7.508, 21.747], [7.48, 2.263, 21.755], [7.668, 0.768, 17.83], [1.53, 5.846, 15.995], [7.587, 4.831, 19.39], [5.73, 1.938, 23.572], [2.229, 10.0, 23.498], [9.24, 3.585, 19.963], [9.301, 9.29, 19.887], [3.973, 10.034, 21.545], [3.123, 1.24, 17.523], [4.732, 4.827, 13.093], [5.822, 0.642, 19.627], [5.647, 6.791, 12.156], [3.313, 6.383, 11.943], [4.545, 5.993, 12.379], [4.665, 7.337, 15.287], [1.172, 8.18, 15.651], [5.481, 8.206, 14.579], [0.275, 8.023, 18.191], [8.182, 2.749, 15.322], [3.314, 4.126, 15.1], [5.654, 9.296, 13.786], [9.013, 2.813, 13.081], [9.298, 8.633, 14.742], [7.174, 4.734, 15.837], [2.007, 7.092, 15.592], [8.999, 2.278, 14.314], [9.527, 7.384, 12.834], [7.617, 8.51, 17.705]]}, "structure_after_r2SCAN": {"cell_angstrom": [10.5, 10.5, 29.0], "elements": "Si O O O O Si O Si O O O O O O O O Si O O O O Si Si O Si Si Si Si O O O O O O O O O Si O O O Si Si O O O Si O Si Si Si Si O O Si O O O O O O O Si Si O O Si Si O Si O O O O O O O Hf O O O O O O Hf Hf Hf Hf Hf Hf Hf O O Hf Hf Hf Hf Hf Hf Hf Hf Hf Hf O O O O O Hf O O O Hf O O Hf O O O O O O O O O O O O O Hf O O Hf O O O O O Hf O O O O O B O O O O B B O O O O O B O O Sm B B Sm O", "tags": "00000110011001011111111110001000100000011011111001110100100101001111111022111212111212111222212111111221221221112122111222122212221122221112211211111111111111111111", "positions_angstrom": [[9.438, 1.567, 7.564], [3.667, 6.087, 7.723], [10.252, 8.343, 5.944], [7.912, 2.169, 7.717], [0.241, 3.894, 8.845], [1.928, 5.741, 11.996], [4.952, 10.423, 13.515], [0.986, 3.529, 7.472], [6.335, 0.138, 7.478], [8.284, 5.513, 13.436], [6.498, 1.269, 11.649], [3.45, 8.221, 9.247], [4.907, 9.695, 5.587], [2.938, 0.612, 11.952], [9.073, 8.654, 8.443], [2.615, 0.665, 14.54], [3.836, 4.0, 13.313], [8.544, 2.369, 10.421], [1.338, 5.578, 10.484], [3.868, 7.617, 15.04], [5.914, 6.956, 16.194], [6.259, 7.66, 10.762], [9.57, 1.143, 10.416], [2.439, 4.275, 12.583], [10.392, 5.098, 9.896], [6.342, 1.71, 7.834], [2.511, 9.424, 8.657], [1.383, 8.343, 6.147], [8.552, 10.376, 10.769], [2.467, 2.821, 7.594], [5.47, 8.047, 7.527], [5.261, 2.635, 7.018], [7.027, 3.894, 11.579], [9.355, 0.16, 6.783], [1.267, 4.969, 6.798], [10.402, 2.577, 6.708], [9.43, 6.233, 9.184], [3.481, 10.419, 5.998], [10.253, 1.352, 8.958], [1.801, 10.058, 9.953], [5.539, 6.694, 9.669], [2.72, 5.62, 6.477], [8.438, 4.322, 12.342], [9.549, 4.733, 11.242], [6.071, 2.237, 9.38], [6.099, 9.283, 10.552], [3.683, 0.915, 13.354], [7.583, 8.795, 6.198], [6.082, 9.27, 6.663], [6.961, 2.518, 10.715], [7.056, 10.28, 11.427], [9.215, 7.722, 9.754], [2.229, 6.995, 5.713], [0.978, 9.569, 12.763], [9.071, 9.065, 6.854], [2.196, 9.582, 5.428], [7.114, 9.594, 12.917], [1.453, 8.596, 7.753], [3.56, 4.339, 5.81], [7.873, 7.489, 10.753], [3.37, 10.364, 7.639], [10.285, 8.156, 10.828], [4.518, 7.212, 8.536], [3.714, 2.834, 6.497], [0.321, 1.115, 11.419], [10.08, 6.243, 16.019], [4.363, 4.133, 16.31], [0.892, 5.481, 16.536], [0.888, 6.388, 13.007], [1.513, 10.494, 11.498], [4.241, 2.44, 13.275], [3.457, 1.497, 5.567], [1.198, 10.737, 21.375], [4.702, 2.964, 21.583], [4.946, 9.227, 17.682], [2.996, 4.065, 19.75], [4.122, 5.219, 17.45], [8.2, 1.491, 22.964], [6.345, 4.165, 19.67], [8.196, 10.737, 21.376], [5.112, 1.571, 17.618], [3.347, 2.889, 16.731], [1.171, 5.704, 18.158], [6.448, 7.898, 23.394], [9.804, 8.274, 16.794], [4.7, 1.49, 22.962], [10.07, 2.022, 16.724], [8.129, 10.64, 19.242], [4.529, 5.61, 19.327], [2.949, 9.328, 21.859], [9.949, 4.082, 21.879], [9.947, 5.456, 23.348], [2.95, 2.641, 23.399], [1.258, 10.44, 18.815], [6.449, 9.328, 21.859], [1.205, 7.167, 19.595], [1.166, 3.78, 18.975], [0.93, 10.12, 14.722], [6.563, 8.148, 17.841], [6.763, 2.876, 18.152], [4.747, 10.542, 19.1], [8.198, 6.748, 22.974], [4.698, 6.748, 22.973], [6.549, 9.355, 19.682], [9.948, 7.897, 23.394], [6.447, 10.702, 23.326], [6.341, 6.666, 19.17], [2.947, 5.456, 23.348], [6.45, 4.08, 21.88], [0.711, 3.837, 16.767], [10.198, 1.481, 14.644], [11.098, 1.92, 18.574], [1.198, 6.747, 22.972], [8.241, 6.92, 17.42], [4.697, 5.488, 21.394], [1.2, 1.491, 22.962], [5.961, 3.774, 16.394], [10.837, 10.599, 16.783], [3.171, 6.922, 19.666], [1.198, 5.489, 21.393], [6.448, 5.456, 23.348], [8.199, 5.49, 21.393], [2.897, 9.64, 19.766], [1.199, 2.966, 21.584], [9.952, 10.7, 23.327], [2.948, 7.897, 23.392], [2.996, 0.92, 18.069], [4.699, 8.212, 21.577], [1.198, 8.211, 21.576], [9.949, 9.327, 21.859], [9.739, 6.947, 19.668], [8.198, 4.326, 17.775], [2.951, 4.08, 21.879], [9.95, 2.64, 23.401], [8.198, 8.211, 21.576], [8.201, 2.966, 21.585], [8.43, 1.64, 17.818], [2.166, 6.11, 15.782], [8.273, 5.693, 19.252], [6.452, 2.64, 23.401], [2.95, 10.703, 23.328], [9.937, 4.225, 19.79], [9.98, 9.936, 19.735], [4.694, 10.736, 21.374], [3.783, 1.802, 17.398], [4.883, 5.041, 12.671], [6.517, 1.36, 19.517], [5.62, 7.188, 12.166], [3.32, 6.625, 11.887], [4.58, 6.269, 12.228], [5.188, 7.743, 15.323], [1.695, 8.432, 15.522], [6.007, 8.681, 14.726], [0.925, 8.484, 18.119], [8.865, 3.181, 15.419], [3.886, 4.452, 14.829], [5.97, 9.574, 13.72], [9.03, 2.947, 13.06], [9.66, 8.853, 14.913], [7.787, 5.317, 15.746], [2.571, 7.392, 15.455], [9.349, 2.545, 14.294], [9.662, 7.619, 12.87], [8.203, 9.398, 17.584]]}, "notes_on_the_results": {"known_limit": "Where our DFT code holds a lanthanide's 4f shell in the core, it uses pslibrary's PAW files with an added f projector. That projector was set by agreement with VASP, so a repeat in VASP isn't wholly independent. "}, "run_times": ["melt and quench of 2 cells with the learned potential PET-MAD, 64 runs (164 atoms): 2,184 to 7,458 s each on 4 vCPUs (AMD EPYC, Intel Xeon).", "r²SCAN relaxation in our DFT code, 128 runs (164 atoms): 127 to 865 s each on 16 vCPUs (AMD EPYC, Intel Xeon).", "HSE06 single point in our DFT code, 4 runs (164 atoms): 640 to 742 s each on 16 vCPUs (AMD EPYC, Intel Xeon)."]}